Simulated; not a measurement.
{"formula": "Fe2Co2Ge", "space_group": "R-3m", "property": "surface energy and work function", "of": {"face": "(1 0 -1 1)", "terminations": ["Ge, with Fe at 0.68 Å beneath it as cut", "Fe, with Co at 0.66 Å beneath it as cut"]}, "method": {"name": "r²SCAN on a slab", "program": "dft", "known_error": "In our r²SCAN tests on four faces of Fe and Ni, work functions were 0.25 to 1.0 eV too low, and Fe's mean surface energy matched measurement; other magnets' are untested."}, "notes": ["The slab was started in the crystal's magnetic order, and no other was tried at the face.", "The surface stress is rough: in our test on one face of a metal, it went from 0.8 to 1.9 N/m with the mesh and the thickness.", "The moments are sizes, for each element's outermost atoms, however deep those lie. Each is within a sphere whose radius is about 0.4 of its atom's shortest bond, so a change in that bond at the face changes the value by that alone.", "The cut breaks 23.0 Fe–Co (2.44 to 2.88 Å), 23.0 Fe–Ge (2.56 to 2.83 Å), 17.3 Co–Ge (2.46 Å), 11.5 Fe–Fe (2.49 Å) and 5.8 Co–Co (2.87 Å) bonds per nm², for the two new faces together.", "The slab's two sides differ, so its energy and stress are their means, and any pair of numbers is in the order of the terminations.", "The slab is bare and stoichiometric. A learned potential (PET-OMat) chose its cut and starting positions, from which r²SCAN relaxed it, with its middle held. A reconstruction may have been missed, and no other thickness was tried.", "The remaining notes are on the crystal's structure and ground state.", "r²SCAN puts the magnetic metals Cr, Fe and Co too low in energy beside many of their compounds, so one that has been made can seem unstable, most of all where that element is among its competing phases.", "r²SCAN can give a metal moments that are too large, or that the real one lacks, and can choose the wrong order."], "values": {"mean_surface_energy_J_per_m2": 2.22, "work_function_eV": [4.62, 3.8], "mean_tensile_surface_stress_averaged_over_directions_N_per_m": 2.5, "outer_atoms_move_out_from_slab_middle_A": [{"Ge": -0.07}, {"Fe": -0.11}], "moment_within_spheres_of_topmost_atoms_μB": [{"Fe": 3.11, "Co": 1.62}, {"Fe": 3.12, "Co": 1.94}], "their_moment_within_spheres_in_the_crystal_μB": [{"Fe": 2.85, "Co": 1.65}, {"Fe": 2.85, "Co": 1.65}]}, "structure": {"cell": {"a": 4.004, "c": 12.559}, "sites": [["Fe", "6c", 0, 0, 0.2039], ["Co", "6c", 0, 0, 0.4009], ["Ge", "3a", 0, 0, 0]], "relaxed_in": "r²SCAN", "starting_structure": "a calculated one from the Alexandria database", "slab": {"atoms": 20, "thickness_A": 13.4, "surface_cell": {"a": 4.0, "b": 4.78, "gamma": 114.7}}}, "ground_state": {"method": "r²SCAN", "program": "dft", "energy_above_hull_meV_per_atom": 54, "magnetic_order": "ferromagnetic"}, "notes_on_the_results": {"notes": ["Another cut of this face gives 2.18 J/m²."]}, "run_times": {"this_property": ["The learned potential PET-OMat, first guess at the structure, which DFT may not use (5 atoms): 6 s on 4 vCPUs (AMD EPYC).", "The learned potential PET-OMat, screening and relaxations of candidate slabs, 3 runs (at most 96 atoms): from 25 s (1 face) to 87 s (15 faces) on 16 vCPUs, summing to 2.4 min.", "r²SCAN relaxation in a fixed cell, 2 runs (spin-polarised, cell with vacuum, 5 steps): 7 s (30 atoms, 45 k-points) and 8 s (40 atoms, 40 k-points) on one H100 GPU.", "r²SCAN relaxation in a fixed cell, 3 runs (spin-polarised, cell with vacuum): from 18 s (15 atoms, 81 k-points, 4 steps) to 85 s (20 atoms, 81 k-points, 5 steps) on 16 vCPUs (AMD EPYC), summing to 3.0 min.", "r²SCAN single point, 2 runs (spin-polarised): 3.6 min (10 atoms, 1,920 k-points) and 9.4 min (30 atoms, 112 k-points, cell with vacuum) on 4 vCPUs.", "r²SCAN single point, 7 runs (spin-polarised): from 21 s (5 atoms, 3,136 k-points) to 4.1 min (40 atoms, 96 k-points, cell with vacuum) on 16 vCPUs, summing to 10 min.", "r²SCAN single point (5 atoms, 3,584 k-points, spin-polarised): 5.3 min on 4 vCPUs (Intel Xeon Platinum 8259CL).", "Together these used 5.4 vCPU-hours and 15 s of an H100.", "These runs were for 5 cuts of its faces together."]}}